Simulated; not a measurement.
{"formula": "Sr5Ga", "space_group": "P4/mmm", "property": "plasma frequency and Fermi velocity", "method": {"name": "r²SCAN", "program": "The DFT code and BoltzTraP2 26.3.1", "known_error": "In our tests on 28 metals, its plasma frequencies missed the measured ones by 13% in the median and were mostly too high, most of all in the magnets Fe and FeSn, at 1.7 and 2.6 times the measured."}, "notes": ["BoltzTraP2 interpolated the bands from 731 irreducible k-points. The sums over the Fermi surface are at 300 K, without spin–orbit coupling. The plasma frequency is Drude's, unscreened. All electrons are taken to have one mean free path λ, which isn't calculated. Correlations that make electrons heavier are left out.", "These are the figures of the magnetic order that is given, and can change much with that order."], "caution": "Some of these results are doubtful; see the notes after them.", "structure": {"cell": {"a": 3.992, "c": 17.385}, "sites": [["Sr", "1a", 0, 0, 0], ["Sr", "2g", 0, 0, 0.3924], ["Sr", "2h", 0.5, 0.5, 0.194], ["Ga", "1d", 0.5, 0.5, 0.5]], "relaxed_in": "r²SCAN", "starting_structure": "a calculated one from the Alexandria database"}, "values": {"plasma_frequency_eV": 1.96, "rms_fermi_velocity_1e5_m_per_s": 4.92, "resistivity_times_mean_free_path_1e-16_ohm_m2": 73.1, "lowest_plasma_frequency_eV": 0.08, "highest_plasma_frequency_eV": 2.4, "resistivity_times_mean_free_path_along_best_axis_1e-16_ohm_m2": 48.8, "resistivity_times_mean_free_path_along_worst_axis_1e-16_ohm_m2": null}, "ground_state": {"method": "r²SCAN", "program": "dft", "energy_above_hull_meV_per_atom": 23, "magnetic_order": "antiferromagnetic"}, "notes_on_the_results": {"notes": ["The plasma frequency is 2.40 eV in the ab plane and 0.08 along c, with a root mean square of 1.96. On their own k-mesh, these sums have 0.28 states per eV and atom at the Fermi level.", "The resistivity times λ is 48.8 × 10⁻¹⁶ Ω m² in the ab plane and 13000 along c, with a harmonic mean of 73.1. A product of over 999 isn't given as a value, since it is only rough, and the k-mesh's noise can make it far too low.", "A plasma frequency under 0.2 eV may be mostly the k-mesh's noise.", "The remaining notes are on the crystal's structure and ground state.", "DFT often gives a metal weak moments that the real one lacks, so this one's may not be real."]}, "run_times": {"this_property": ["r²SCAN single point with band energies, 9 runs (12 atoms, 162 k-points, spin-polarised): from 33 s (bands at 25 k-points) to 2.1 min (bands at 320 k-points) on 16 vCPUs (AMD EPYC), summing to 13 min.", "BoltzTraP2, band interpolation and Boltzmann transport, 5 runs (12 atoms, 22 bands): from 6 s (25 irreducible k-points) to 11 s (731 irreducible k-points) on 4 vCPUs (AMD EPYC), summing to 38 s.", "Together these used 3.5 vCPU-hours."]}}